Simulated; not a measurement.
{"material": "amorphous Hf₅₃Zr₄₇ oxynitride with 25% N", "family": "amorphous high-κ oxides", "design": {"base": "Hf", "second": "Zr", "second_percent": 47, "third": null, "third_percent": 0, "fourth": null, "fourth_percent": 0, "nitrogen": 25}, "nominal_atomic_percent": {"Hf": 19.08, "N": 16.0, "O": 48.0, "Zr": 16.92}, "method": "One cell of this glass, which learned potentials quenched from the melt and DFT then relaxed. One cell's values scatter about the glass's. Springs kept the hot anions from pairing. So fast a quench leaves more disorder than a real glass has, and the composition may really crystallise or unmix. VASP then calculated the cells in r²SCAN+rVV10 at one k-point, without spin. A cell counts as relaxed if no force is over 0.15 eV/Å. A learned potential proposes how the ions follow a strain or a field, and directions in which it slides are pinned. That can leave one cell's modulus a fifth too high. The moduli are Voigt's averages, an upper bound. Neighbours are counted within 1.32 times the cation's usual distance to its three nearest anions, and their means are over the cations. The mean bond length averages each kind of bond's median. The formation energy is from the elements' crystals and molecules, whose runs had their own cutoff and k-meshes, with no correction. The electrons' responses are plain r²SCAN's. The spectrum is of independent electrons on a finer mesh, with the empty bands raised by HSE06's shift. Tauc's line is fitted where α is 30,000 to 200,000 per cm, and no gap is given where it ends well below the cells' lowest transitions. The index is at 633 nm, from ε∞ in a finite field, with that spectrum's dispersion.", "check_against_measurements": {"summary": "Against measurements on dense films and bulk glasses of oxides and oxynitrides, this method's mean error, and its root-mean-square error in a change, were: density 1% low and 5% (45 cases); Young's modulus 18% low and 21% (29 cases); index 1% high and 3% (34 cases); dielectric constant κ 3% low and 37% (76 cases); Tauc gap 13% low and 23% (31 cases, and 1 with no value). Over amorphous materials of all sorts, they were 1% high and 2% for 50 bond lengths, and 1% high and 13% for 53 coordination numbers. No formation energy or thermal conductivity was compared.", "properties": {"density": {"bar": "met", "least_change_taken_as_resolved": "12%"}, "Young's modulus": {"bar": "missed, with an error in a change of 21% (23% among films), against a bar of 11% and 64% for predicting no change", "least_change_taken_as_resolved": "26%"}, "refractive index": {"bar": "missed, with an error in a change of 4.1% among films, against a bar of 3.5% and 19% for predicting no change", "least_change_taken_as_resolved": "7%"}, "dielectric constant κ": {"bar": "missed, with an error in a change of 37% (45% among films), against a bar of 15% and 90% for predicting no change", "least_change_taken_as_resolved": "57%"}, "Tauc gap": {"bar": "missed, with an error in a change of 23%, against a bar of 9% and 39% for predicting no change", "least_change_taken_as_resolved": "26%"}, "mean bond length": {"bar": "missed, with an error in a change of 2.7% among films, against a bar of 2% and 22% for predicting no change", "least_change_taken_as_resolved": "4%"}, "mean coordination number": {"bar": "missed, with an error in a change of 13% (15% among films), against a bar of 10% and 69% for predicting no change", "least_change_taken_as_resolved": "17%"}}}, "known_limit": "In the comparison with measurements, five of nine films with much La or Zr had a calculated κ of 1.6 to 1.8 times the measured one, though two of LaLuO₃ had a third too little. So a rise in κ that comes from adding either may not be real.", "atoms_in_the_cell": {"Hf": 19, "N": 16, "O": 48, "Zr": 17}, "density_g_per_cm3": 7.626, "youngs_modulus_gpa": 140.359, "mean_coordination": 6.083, "mean_bond_length_angstrom": 2.133, "formation_energy_ev_per_atom": -3.114, "bulk_modulus_gpa": 106.299, "shear_modulus_gpa": 54.831, "failures": [], "structure_from_the_learned_potential": {"cubic_cell_side_angstrom": 10.915, "positions_angstrom": {"Hf": [[6.583, 0.223, 0.96], [2.606, 3.764, 6.596], [8.136, 4.248, 5.893], [0.069, 0.997, 7.396], [3.74, 8.571, 1.286], [6.053, 7.399, 6.22], [2.255, 1.046, 4.421], [0.152, 3.993, 8.81], [6.018, 6.609, 10.842], [0.514, 3.863, 1.882], [0.358, 9.425, 4.57], [10.164, 2.101, 4.061], [6.436, 2.502, 4.007], [6.037, 3.295, 0.098], [0.239, 5.565, 5.19], [5.809, 9.376, 8.87], [3.604, 6.85, 8.878], [0.666, 7.312, 9.131], [2.624, 9.796, 6.978]], "N": [[4.784, 8.508, 3.134], [6.22, 3.203, 6.077], [7.792, 7.259, 9.902], [10.348, 2.187, 1.91], [7.205, 10.343, 10.041], [2.461, 9.62, 4.714], [4.795, 5.143, 9.892], [7.985, 9.977, 1.804], [4.821, 8.226, 10.377], [0.461, 0.318, 3.514], [6.365, 0.486, 5.005], [8.298, 3.002, 4.155], [10.425, 7.816, 10.812], [7.012, 5.713, 7.027], [2.232, 8.154, 8.153], [7.564, 7.12, 1.855]], "O": [[9.314, 10.799, 8.034], [7.248, 4.833, 0.503], [1.726, 5.564, 9.153], [2.478, 7.434, 2.708], [4.328, 10.691, 8.336], [4.397, 8.748, 6.025], [0.924, 7.428, 5.019], [4.649, 10.478, 1.058], [4.804, 6.404, 4.895], [0.164, 3.927, 3.959], [9.28, 4.244, 7.513], [5.55, 4.374, 3.397], [4.681, 6.389, 1.499], [5.896, 1.929, 2.015], [3.602, 0.522, 6.002], [10.09, 2.187, 8.919], [9.204, 5.736, 5.08], [2.25, 2.482, 2.713], [0.592, 10.153, 6.439], [4.705, 1.719, 10.439], [1.792, 9.471, 1.251], [10.415, 8.417, 2.859], [2.414, 5.236, 4.849], [5.274, 7.492, 8.075], [6.927, 0.773, 7.738], [9.172, 9.52, 4.927], [4.102, 2.691, 7.814], [10.034, 10.777, 10.86], [2.216, 5.055, 2.08], [1.183, 3.827, 10.842], [6.751, 3.173, 9.069], [7.573, 1.867, 0.172], [7.033, 7.825, 4.507], [3.527, 2.871, 4.98], [1.713, 0.129, 8.395], [1.063, 2.051, 5.776], [10.536, 5.711, 1.777], [10.214, 7.187, 7.722], [9.794, 5.245, 9.8], [7.046, 9.022, 7.146], [2.141, 1.165, 0.17], [3.899, 0.635, 3.288], [3.768, 5.285, 7.332], [2.428, 7.063, 0.038], [0.791, 4.685, 6.887], [1.679, 2.698, 8.26], [9.5, 1.262, 5.894], [4.123, 3.58, 1.189]], "Zr": [[8.927, 6.08, 0.601], [0.414, 0.526, 1.311], [0.816, 7.66, 1.511], [5.365, 1.409, 6.691], [8.784, 9.217, 10.868], [8.633, 6.201, 8.312], [5.586, 4.348, 7.85], [3.029, 7.529, 4.582], [8.207, 1.288, 9.248], [3.074, 1.362, 9.189], [4.728, 10.086, 4.415], [8.136, 10.625, 6.279], [3.515, 4.176, 3.409], [2.891, 4.983, 0.179], [8.395, 8.582, 3.18], [5.89, 6.621, 3.109], [3.741, 1.489, 1.431]]}}, "structure_relaxed_by_dft": {"cubic_cell_side_angstrom": 10.892, "positions_angstrom": {"Hf": [[6.553, 0.186, 1.002], [2.584, 3.737, 6.573], [8.137, 4.12, 5.989], [0.056, 1.039, 7.4], [3.745, 8.584, 1.254], [6.017, 7.313, 6.162], [2.231, 1.045, 4.43], [0.164, 3.979, 8.839], [6.027, 6.629, 10.752], [0.55, 3.811, 1.871], [0.338, 9.416, 4.561], [10.103, 2.104, 4.007], [6.389, 2.53, 4.007], [6.021, 3.267, 0.113], [0.249, 5.531, 5.194], [5.829, 9.383, 8.776], [3.589, 6.843, 8.815], [0.637, 7.251, 9.182], [2.583, 9.778, 6.999]], "N": [[4.967, 8.575, 3.027], [6.218, 3.154, 6.096], [7.836, 7.242, 9.829], [10.319, 2.152, 1.888], [7.163, 10.294, 10.066], [2.447, 9.593, 4.711], [4.815, 5.11, 9.866], [8.028, 9.977, 1.805], [4.808, 8.228, 10.303], [0.453, 0.319, 3.511], [6.341, 0.478, 5.011], [8.248, 3.036, 4.131], [10.459, 7.865, 10.882], [6.974, 5.643, 6.996], [2.205, 8.101, 8.09], [7.578, 7.124, 1.759]], "O": [[9.273, 10.807, 7.995], [7.294, 4.798, 0.395], [1.843, 5.527, 9.135], [2.582, 7.459, 2.733], [4.263, 10.649, 8.326], [4.387, 8.695, 5.993], [0.899, 7.405, 5.006], [4.58, 10.492, 1.008], [4.753, 6.372, 4.788], [0.112, 3.923, 3.937], [9.216, 4.263, 7.681], [5.565, 4.38, 3.357], [4.681, 6.387, 1.435], [5.835, 1.908, 2.027], [3.572, 0.526, 6.0], [10.047, 2.192, 8.949], [9.204, 5.677, 5.29], [2.236, 2.529, 2.738], [0.587, 10.213, 6.395], [4.636, 1.771, 10.42], [1.774, 9.435, 1.309], [10.398, 8.337, 2.901], [2.377, 5.201, 4.875], [5.303, 7.46, 8.047], [6.814, 0.601, 7.785], [9.125, 9.541, 4.89], [4.055, 2.686, 7.791], [9.966, 10.788, 10.758], [2.19, 5.105, 2.072], [1.189, 3.814, 10.812], [6.705, 3.04, 9.048], [7.535, 1.827, 0.226], [7.109, 7.619, 4.487], [3.571, 2.882, 4.959], [1.655, 0.115, 8.411], [1.077, 2.107, 5.765], [10.501, 5.65, 1.745], [10.212, 7.42, 7.718], [10.046, 5.554, 9.673], [7.08, 8.917, 7.062], [2.09, 1.147, 0.197], [3.849, 0.612, 3.278], [3.791, 5.276, 7.264], [2.413, 7.076, 0.031], [0.759, 4.694, 6.919], [1.641, 2.666, 8.229], [9.435, 1.369, 5.92], [4.106, 3.593, 1.226]], "Zr": [[8.921, 6.04, 0.544], [0.386, 0.434, 1.276], [0.842, 7.539, 1.576], [5.328, 1.377, 6.698], [8.767, 9.173, 10.86], [8.663, 6.313, 8.157], [5.556, 4.326, 7.866], [2.971, 7.512, 4.636], [8.159, 1.259, 9.269], [3.025, 1.351, 9.187], [4.722, 10.049, 4.386], [8.109, 10.61, 6.272], [3.519, 4.222, 3.411], [2.925, 5.003, 0.166], [8.385, 8.549, 3.174], [5.91, 6.6, 3.044], [3.702, 1.508, 1.447]]}}, "run_times": ["melt and quench on the learned potential PET-MAD-S 1.6 (with VASP's single points, to correct its pressure), 6 runs (100 atoms): 5,744 to 8,876 s each on 4 vCPUs (AMD EPYC).", "r²SCAN+rVV10 relaxation in VASP, 6 runs (100 atoms): 529 to 1,305 s each on 16 vCPUs (AMD EPYC).", "r²SCAN response to a field in VASP, 4 runs (100 atoms): 1,483 to 2,143 s each on 16 vCPUs (AMD EPYC).", "r²SCAN+rVV10 force constants in VASP, 4 runs (100 atoms): 546 to 637 s each on 16 vCPUs (AMD EPYC, Intel Xeon).", "r²SCAN+rVV10 elastic constants in VASP, 6 runs (100 atoms): 880 to 1,499 s each on 16 vCPUs (AMD EPYC, Intel Xeon).", "HSE06 levels in VASP, 4 runs (100 atoms): 206 to 336 s each on 16 vCPUs (AMD EPYC).", "r²SCAN optical spectrum in VASP, 4 runs (100 atoms): 595 to 975 s each on 16 vCPUs (AMD EPYC)."]}